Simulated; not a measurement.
{"formula": "La4Ru2Pt", "space_group": "Cc", "property": "electric field gradients and quadrupole couplings", "method": {"name": "r²SCAN", "program": "dft", "known_error": "These runs use's own PAW data, which differ from the ground state's."}, "notes": ["The gradients are for atoms at rest. Vzz is the tensor's principal value of largest size. A coupling is the size of eQVzz/h, for the isotope's tabulated quadrupole moment Q (Stone, IAEA, INDC(NDS)-0833, 2021). A site's number counts its element's sites in the structure's order.", "Spin–orbit coupling is left out, which can move the gradients at and beside Pt. In our tests it moved some heavy elements' by next to nothing, and Bi's in Bi₂Se₃ by over half.", "We haven't compared a gradient at Pt with measurement, so the known error doesn't cover it."], "values": {"sites": {"La1": {"Vzz_1e21_V_per_m2": 14.6, "asymmetry": 0.28, "isotope": "139La", "quadrupole_coupling_size_MHz": 72.9, "highest_NQR_line_MHz": 15.5}, "La2": {"Vzz_1e21_V_per_m2": 15.0, "asymmetry": 0.4, "isotope": "139La", "quadrupole_coupling_size_MHz": 74.7, "highest_NQR_line_MHz": 15.7}, "La3": {"Vzz_1e21_V_per_m2": 13.5, "asymmetry": 0.21, "isotope": "139La", "quadrupole_coupling_size_MHz": 67.1, "highest_NQR_line_MHz": 14.3}, "La4": {"Vzz_1e21_V_per_m2": 13.6, "asymmetry": 0.52, "isotope": "139La", "quadrupole_coupling_size_MHz": 67.7, "highest_NQR_line_MHz": 14.1}, "Ru1": {"Vzz_1e21_V_per_m2": -10.6, "asymmetry": 0.29, "isotope": "101Ru", "quadrupole_coupling_size_MHz": 118, "highest_NQR_line_MHz": 34.7}, "Ru2": {"Vzz_1e21_V_per_m2": -9.87, "asymmetry": 0.46, "isotope": "101Ru", "quadrupole_coupling_size_MHz": 110, "highest_NQR_line_MHz": 31.7}, "Pt": {"Vzz_1e21_V_per_m2": -16.2, "asymmetry": 0.61, "Vzz_axis": "along a"}}}, "structure": {"cell": {"a": 8.782, "b": 12.949, "c": 7.836, "beta": 124.11}, "sites": [["La", "4a", 0, 0.0085, 0], ["La", "4a", 0.0493, 0.434, 0.8994], ["La", "4a", 0.1593, 0.2432, 0.2961], ["La", "4a", 0.294, 0.1867, 0.8831], ["Ru", "4a", 0.3257, 0.0817, 0.4977], ["Ru", "4a", 0.4638, 0.3395, 0.2672], ["Pt", "4a", 0.2336, 0.3762, 0.6424]], "relaxed_in": "r²SCAN", "starting_structure": "a calculated one from the Alexandria database"}, "ground_state": {"method": "r²SCAN", "program": "dft", "energy_above_hull_meV_per_atom": 43, "magnetic_order": "none"}, "notes_on_the_results": {"notes": ["By Löwdin's projections in the DFT code, Pt's d orbitals hold 9.08 electrons, and dxy + dx²−y² − (dxz + dyz)/2 − dz² is −0.04, with z along the axis of Vzz. These counts move charge from anions to cations, so they compare only between sites with like neighbours, and to about 0.03 electron. A positive imbalance makes Vzz more positive, but uneven p orbitals, which aren't counted, often outweigh it.", "The gradient at Pt is what is left of large parts that cancel.", "At La1, La2, La3, La4, Ru1 and Ru2, a coarser mesh of k-points may change the gradient by up to a quarter, or by 0.04 × 10²¹ V/m² where it is small."]}, "run_times": {"this_property": ["r²SCAN single point with electric field gradients (14 atoms, 8×8×8 k-mesh): 66 s on 16 vCPUs (Intel Xeon).", "r²SCAN single point with electric field gradients on a coarser k-mesh as a check (14 atoms, 256 k-points): 3.4 min on 4 vCPUs (Intel Xeon).", "r²SCAN single point (14 atoms, 256 k-points): 50 s on 16 vCPUs (AMD EPYC).", "Together these used 44 vCPU-minutes."]}}